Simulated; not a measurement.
{"formula": "BaYTe2", "space_group": "R3m", "property": "electric field gradients and quadrupole couplings", "method": {"name": "r²SCAN+rVV10", "program": "dft", "known_error": "In our tests on 74 crystals, 83 quadrupole couplings of various elements lay typically 10% from the measured ones, and within 25% four times in five, though small ones can be far off."}, "notes": ["The gradients are for atoms at rest. Vzz is the tensor's principal value of largest size. A coupling is the size of eQVzz/h, for the isotope's tabulated quadrupole moment Q (Stone, IAEA, INDC(NDS)-0833, 2021). A site's number counts its element's sites in the structure's order.", "Spin–orbit coupling is left out, which can move the gradients at and beside Te. In our tests it moved some heavy elements' by next to nothing, and Bi's in Bi₂Se₃ by over half."], "caution": "Some of these results are doubtful; see the notes after them.", "values": {"sites": {"Ba": {"Vzz_1e21_V_per_m2": -7.88, "asymmetry": 0.0, "Vzz_axis": "along c", "isotope": "137Ba", "quadrupole_coupling_size_MHz": 45.0, "highest_NQR_line_MHz": 22.5}, "Y": {"Vzz_1e21_V_per_m2": -1.02, "asymmetry": 0.0}, "Te1": {"Vzz_1e21_V_per_m2": 0.89, "asymmetry": 0.0}, "Te2": {"Vzz_1e21_V_per_m2": 1.69, "asymmetry": 0.0}}}, "structure": {"cell": {"a": 4.456, "c": 24.37}, "sites": [["Ba", "3a", 0, 0, 0], ["Y", "3a", 0, 0, 0.1721], ["Te", "3a", 0, 0, 0.575], ["Te", "3a", 0, 0, 0.7649]], "relaxed_in": "r²SCAN+rVV10", "starting_structure": "a calculated one from the Alexandria database"}, "ground_state": {"method": "r²SCAN+rVV10", "program": "dft", "energy_above_hull_meV_per_atom": 74, "magnetic_order": "none"}, "notes_on_the_results": {"notes": ["At Y, Te1 and Te2, a coarser mesh of k-points may change the gradient by up to a quarter, or by 0.04 × 10²¹ V/m² where it is small.", "The remaining notes are on the crystal's structure and ground state.", "Another structure of this formula, one from Alexandria in space group R-3m, lies 50 meV per atom below the crystal."]}, "run_times": {"this_property": ["r²SCAN+rVV10 single point with electric field gradients, 2 runs (4 atoms): 14 s (2,916 k-points) and 15 s (8,000 k-points) on 16 vCPUs."]}}